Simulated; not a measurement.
{"formula": "La3WC3", "space_group": "Cmcm", "property": "relaxed structure and formation energy", "method": {"name": "r²SCAN", "program": "dft", "known_error": "On alloys and other crystals with few anions or none in our tests, it missed measured formation enthalpies by 0.05 eV per atom and volumes by 1.5% on average. Its competing phases and elements may have used any of our builds. Put on one zero, their energies agreed within 0.13 meV per atom in nine of ten, but about one magnetic run in fifty ended in another state."}, "notes": ["A learned potential took the relaxation's first steps, and DFT finished it. No distortion of lower symmetry was looked for, except any that an order of spins or orbitals brings, so the crystal may be unstable against one.", "The values with spin–orbit coupling rest on a further run, with no atom moved. All the others leave it out.", "The hull is built from a list of measured and predicted phases of these elements, in the same method. Most of those were relaxed by a learned potential and then loosely by DFT, which in a few left the potential's cell as it was.", "In our tests the cohesive energies of 22 transition metals missed by 0.4 eV per atom on average, and a compound carries its elements' errors in proportion.", "The states at the Fermi level are averaged over about 0.1 eV.", "A label such as La1 counts that element's sites, in the structure's order.", "The formation energy is relative to double hcp La, bcc W and graphite.", "Our list of phases has no other structure of this formula, so none was compared."], "values": {"formation_energy_eV_per_atom": -0.259, "energy_above_hull_meV_per_atom": 18, "cohesive_energy_eV_per_atom": 6.35, "band_gap_eV": 0.0, "states_at_fermi_level_per_eV_per_atom": 0.26, "unenhanced_sommerfeld_coefficient_mJ_per_K2_per_mol_of_atoms": 0.61, "density_g_per_cm3": 7.48, "volume_Å3_per_atom": 20.18, "magnetic_order": "none", "formation_energy_with_spin_orbit_eV_per_atom": -0.255, "band_gap_with_spin_orbit_eV": 0.0, "states_at_fermi_level_with_spin_orbit_per_eV_per_atom": 0.26, "dimensions_of_bonding": 3, "is_polar": false, "nearest_neighbours_Å": {"W–C": 1.96, "La–C": 2.62}, "neighbours": {"La1": "5 C (1 at 2.63, 2 at 2.77 and 2 at 2.81 Å), 10 La at 3.52 to 3.89 Å and 2 W at 3.52 Å", "La2": "5 C at 2.62 to 3.05 Å, 3 W (1 at 3.39 and 2 at 3.48 Å) and 7 La at 3.52 to 3.89 Å", "W": "3 C (2 at 1.96 and 1 at 1.98 Å) and 8 La (2 at 3.39, 4 at 3.48 and 2 at 3.52 Å) [WC₃ trigonal plane]", "C1": "1 W at 1.98 Å and 5 La (1 at 2.63, 2 at 2.69 and 2 at 2.81 Å)", "C2": "1 W at 1.96 Å and 5 La at 2.62 to 3.05 Å"}, "lowest_mixture_of_other_formulas": [{"formula": "La2WC2", "space_group": "P4_2/mnm", "share_of_atoms": 0.714, "formation_energy_eV_per_atom": -0.273, "structure_is_by_analogy": true}, {"formula": "LaC", "space_group": "P-1", "share_of_atoms": 0.286, "formation_energy_eV_per_atom": -0.287, "structure_is_from": "Alexandria"}], "energy_above_that_mixture_meV_per_atom": 18}, "structure": {"cell": {"a": 9.09, "b": 11.055, "c": 5.623}, "sites": [["La", "4c", 0, 0.1132, 0.25], ["La", "8g", 0.2047, 0.3831, 0.25], ["W", "4c", 0, 0.6957, 0.25], ["C", "4c", 0, 0.8749, 0.25], ["C", "8g", 0.1954, 0.6199, 0.25]], "relaxed_in": "r²SCAN", "before_relaxation": {"source": "a guess, made by putting other elements into a structure that a learned potential had relaxed, and scaling its cell", "space_group": "Cmcm", "cell": {"a": 9.182, "b": 11.121, "c": 5.458}, "sites": [["La", "4c", 0, 0.1096, 0.25], ["La", "8g", 0.2116, 0.3815, 0.25], ["W", "4c", 0, 0.6966, 0.25], ["C", "4c", 0, 0.8747, 0.25], ["C", "8g", 0.1964, 0.6257, 0.25]]}}, "notes_on_the_results": {"notes": ["Through its 5 C, La1 shares edges with 8 La, and corners with 4 La (La–C–La 74 to 175°) and 5 W. Through its 5 C, La2 shares edges with 7 La and 1 W, and corners with 6 La (La–C–La 74 to 176°) and 3 W. Through its 3 C, W shares edges with 2 La, and corners with 11 La.", "No lower state came from starting with parallel spins.", "Its electrons could fill whole bands, but these overlap the next by at least 1.43 eV."]}, "run_times": {"relaxation_and_ground_state": ["The learned potential PET-MAD, first guess at the structure, which DFT may not use (14 atoms): 13 s on 4 vCPUs (AMD EPYC).", "r²SCAN single point, 4 runs (14 atoms): from 14 s (120 k-points, light settings) to 22 s (120 k-points, spin-polarised, light settings) on 4 vCPUs (AMD EPYC), summing to 75 s.", "r²SCAN single point (14 atoms, 336 k-points): 14 s on 16 vCPUs (AMD EPYC).", "r²SCAN relaxation (14 atoms, 128 k-points, 7 steps): 13 s on 16 vCPUs (AMD EPYC).", "r²SCAN single point with band energies (14 atoms, 180 k-points, bands at 137 k-points): 17 s on 16 vCPUs (AMD EPYC).", "r²SCAN single point with density of states (14 atoms, 75 k-points, 600-point k-mesh for the density of states): 16 s on 16 vCPUs (AMD EPYC).", "r²SCAN+SOC single point with density of states (14 atoms, 75 k-points, 600-point k-mesh for the density of states): 44 s on 16 vCPUs (AMD EPYC).", "Together these used 34 vCPU-minutes."]}}